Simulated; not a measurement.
{"formula": "Ta4Zn5", "space_group": "I4/mmm", "property": "plasma frequency and Fermi velocity", "method": {"name": "r²SCAN", "program": "The DFT code and BoltzTraP2 26.3.1", "known_error": "In our tests on 28 metals, its plasma frequencies missed the measured ones by 13% in the median and were mostly too high, most of all in the magnets Fe and FeSn, at 1.7 and 2.6 times the measured."}, "notes": ["BoltzTraP2 interpolated the bands from 150 irreducible k-points. The sums over the Fermi surface are at 300 K, without spin–orbit coupling. The plasma frequency is Drude's, unscreened. All electrons are taken to have one mean free path λ, which isn't calculated. Correlations that make electrons heavier are left out."], "structure": {"cell": {"a": 9.084, "c": 3.476}, "sites": [["Ta", "8i", 0.3293, 0, 0], ["Zn", "2a", 0, 0, 0], ["Zn", "8h", 0.3292, 0.3292, 0]], "relaxed_in": "r²SCAN", "starting_structure": "a calculated one from the Open Quantum Materials Database"}, "values": {"plasma_frequency_eV": 4.59, "rms_fermi_velocity_1e5_m_per_s": 5.55, "resistivity_times_mean_free_path_1e-16_ohm_m2": 13.8, "lowest_plasma_frequency_eV": 3.41, "highest_plasma_frequency_eV": 6.33, "resistivity_times_mean_free_path_along_best_axis_1e-16_ohm_m2": 7.17, "resistivity_times_mean_free_path_along_worst_axis_1e-16_ohm_m2": 25.5}, "ground_state": {"method": "r²SCAN", "program": "dft", "energy_above_hull_meV_per_atom": 91, "magnetic_order": "none"}, "notes_on_the_results": {"notes": ["The plasma frequency is 3.41 eV in the ab plane and 6.33 along c, with a root mean square of 4.59. On their own k-mesh, these sums have 0.42 states per eV and atom at the Fermi level.", "The resistivity times λ is 25.5 × 10⁻¹⁶ Ω m² in the ab plane and 7.17 along c, with a harmonic mean of 13.8."]}, "run_times": {"this_property": ["r²SCAN single point with band energies (9 atoms, 375 k-points, bands at 78 k-points): 14 s on 4 vCPUs (AMD EPYC).", "r²SCAN single point with band energies, 2 runs (9 atoms, 375 k-points): 8 s (bands at 150 k-points) and 12 s (bands at 320 k-points) on 16 vCPUs (AMD EPYC).", "BoltzTraP2, band interpolation and Boltzmann transport, 2 runs (9 atoms): 6 s (5 bands, 78 irreducible k-points) and 7 s (6 bands, 150 irreducible k-points) on 4 vCPUs (AMD EPYC).", "Together these used 7.1 vCPU-minutes."]}}